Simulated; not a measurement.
{"formula": "Ca7Rh20B14", "space_group": "Fmmm", "property": "optical response and colour of a metal", "method": {"name": "r²SCAN", "program": "dft", "known_error": "In our tests on 21 metals, its reflectance near 633 nm missed the measured one by 4 percentage points in the median, but by 19 to 28 in copper, TiN and AuAl₂, and in an earlier test by 38 in VN."}, "notes": ["The spectrum is that of independent particles, without local fields or spin–orbit coupling. The free electrons' damping isn't calculated, but taken as 0.1 eV. The transitions between bands are smeared by 0.1 eV, and their lifetimes, which would smooth peaks and dips, are left out.", "A reflectance is a flat surface's at normal incidence, and the colour is that of its mirror reflection in daylight. They and ε are means over polarisations. The film is free-standing and has that mean ε, and the sunlight is AM1.5G. The sphere is far smaller than the wavelength, and a value for a range is a mean over photon energy.", "The lowest plasmon is taken as the first energy at which ε₁ rises through zero with an ε₂ under 2, or under 5 if that zero is sharp. The strongest peak of energy loss can lie far higher. Over 8 eV ε₁ often grazes zero, so the plasmon can be many eV wide, and another zero could have counted. Its energy hasn't been tested against measurement."], "structure": {"cell": {"a": 5.535, "b": 9.668, "c": 40.33}, "sites": [["Ca", "4a", 0, 0, 0], ["Ca", "8i", 0, 0, 0.073], ["Ca", "8i", 0, 0, 0.1465], ["Ca", "8i", 0, 0, 0.222], ["Rh", "8f", 0.25, 0.25, 0.25], ["Rh", "8i", 0, 0, 0.3193], ["Rh", "8i", 0, 0, 0.3919], ["Rh", "8i", 0, 0, 0.464], ["Rh", "16j", 0.25, 0.25, 0.0361], ["Rh", "16j", 0.25, 0.25, 0.1083], ["Rh", "16j", 0.25, 0.25, 0.1803], ["B", "8h", 0, 0.3337, 0], ["B", "16m", 0, 0.1609, 0.2834], ["B", "16m", 0, 0.1666, 0.3556], ["B", "16m", 0, 0.166, 0.4278]], "relaxed_in": "r²SCAN", "starting_structure": "a measured one from the Crystallography Open Database"}, "values": {"unscreened_plasma_energy_of_free_electrons_eV": 2.89, "least_unscreened_plasma_energy_over_polarisations_eV": 2.62, "polarisation_of_plasmon_and_onset": "along a", "lowest_plasmon_eV": 12.28, "interband_onset_eV": null, "reflectance_percent": {"450 nm": 41, "550 nm": 48, "633 nm": 50, "650 nm": 50}, "permittivity_at_633_nm": {"ε1": 1.7, "ε2": 18}, "interband_ε2": {"0.5 eV": 50, "0.75 eV": 28, "1 eV": 32, "1.25 eV": 25, "1.5 eV": 20, "2 eV": 17, "3 eV": 11, "5 eV": 7.2}, "colour_CIELAB": {"L*": 75, "a*": -1, "b*": 7, "C*": 7}, "sunlight_absorbed_by_an_opaque_piece_percent": 48, "daylight_through_a_10_nm_film_percent": 29, "width_of_hyperbolic_range_eV": 0.0, "absorption_of_a_small_sphere_in_water_um2_per_um3": {"400 to 700 nm": 17, "700 to 1350 nm": 6.0}, "mean_interband_ε2_from_800_to_2500_nm": 29}, "ground_state": {"method": "r²SCAN", "program": "dft", "energy_above_hull_meV_per_atom": 0, "magnetic_order": "none"}, "notes_on_the_results": {"notes": ["The free electrons' plasma energy is 2.89 eV (3.2 along a, 2.8 along b and 2.6 along c). The plasmon is given for light polarised along a, where the crystal conducts best. That polarisation's ε₁ first rises through zero at 0.70 eV, but with an ε₂ of 25 that is too damped to count as a plasmon. The lowest zero that is sharp, or has little loss, is the plasmon at 12.28 eV.", "For light polarised along a, the ε₂ of the transitions between bands is already over 1 at 0.3 eV, the lowest energy that is looked at, so no onset is given. A clear window, in which it stays under 1 just above the plasmon, is looked for only where the plasmon lies under 5 eV.", "At 633 nm, depending on the polarisation, it reflects 47% along a, 46% along b and 55% along c, a contrast of 9 points.", "The absorption of a small sphere of it in water has no strong, clear peak between 0.5 and 5 eV, but rises to 52 μm² per μm³ by 5 eV. The sphere's plasmon needs ε₁ near −3.5 and a small ε₂.", "From 1.97 eV to 2.69 eV, ε₁ is negative for one polarisation and positive for another, and that is the widest of several such stretches. But to count as hyperbolic it has to be larger in size than ε₂ in both, and no such range is 0.05 eV wide. Within that stretch it comes nearest at 2.17 eV, where ε is 2.0 + 15i along a, 2.5 + 14i along b and −3.5 + 19i along c."]}, "run_times": {"this_property": ["r²SCAN single point with independent-particle optics (41 atoms, 160 k-points, 303 empty bands, k·p interpolation between the k-points): 3.2 h on 16 vCPUs (AMD EPYC)."]}}